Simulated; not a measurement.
{"formula": "CsAgHfSe3", "space_group": "P2_1/m", "property": "electric field gradients and quadrupole couplings", "method": {"name": "r²SCAN+rVV10", "program": "dft", "known_error": "In our tests on 74 crystals, 83 quadrupole couplings of various elements lay typically 10% from the measured ones, and within 25% four times in five, though small ones can be far off."}, "notes": ["The gradients are for atoms at rest. Vzz is the tensor's principal value of largest size. A coupling is the size of eQVzz/h, for the isotope's tabulated quadrupole moment Q (Stone, IAEA, INDC(NDS)-0833, 2021). A site's number counts its element's sites in the structure's order.", "Spin–orbit coupling is left out, which can move the gradients at and beside Hf. In our tests it moved some heavy elements' by next to nothing, and Bi's in Bi₂Se₃ by over half.", "The remaining notes are on the crystal's structure and ground state.", "r²SCAN+rVV10 puts Cu's and Ag's filled d levels too high, so such a compound's gap is typically 0.6 to 1.1 eV too narrow, and can close."], "caution": "Some of these results are doubtful; see the notes after them.", "values": {"sites": {"Cs": {"Vzz_1e21_V_per_m2": -6.92, "asymmetry": 0.9, "Vzz_axis": "at 35° to its shortest bond (to Se)", "isotope": "133Cs", "quadrupole_coupling_size_MHz": 0.574, "highest_NQR_line_MHz": 0.112}, "Ag": {"Vzz_1e21_V_per_m2": -0.58, "asymmetry": 0.18}, "Hf": {"Vzz_1e21_V_per_m2": -11.8, "asymmetry": 0.51, "isotope": "177Hf", "quadrupole_coupling_size_MHz": 958, "highest_NQR_line_MHz": 200}, "Se1": {"Vzz_1e21_V_per_m2": 9.13, "asymmetry": 0.77}, "Se2": {"Vzz_1e21_V_per_m2": -4.73, "asymmetry": 0.64}, "Se3": {"Vzz_1e21_V_per_m2": 14.8, "asymmetry": 0.25}}}, "structure": {"cell": {"a": 8.996, "b": 3.972, "c": 10.256, "beta": 113.09}, "sites": [["Cs", "2e", 0.2446, 0.25, 0.2743], ["Ag", "2e", 0.0696, 0.25, 0.6046], ["Hf", "2e", 0.6866, 0.25, 0.1564], ["Se", "2e", 0.1245, 0.25, 0.8739], ["Se", "2e", 0.5297, 0.25, 0.8683], ["Se", "2e", 0.7449, 0.25, 0.4271]], "relaxed_in": "r²SCAN+rVV10", "starting_structure": "a calculated one, made by putting other elements into a structure from the Materials Project or the Crystallography Open Database and relaxing it with the learned potential PET-OMat"}, "ground_state": {"method": "r²SCAN+rVV10", "program": "dft", "energy_above_hull_meV_per_atom": 0, "magnetic_order": "none"}, "notes_on_the_results": {"notes": ["Where the asymmetry is near 1, Vzz's sign and axis say little."]}, "run_times": {"this_property": ["r²SCAN+rVV10 single point with electric field gradients (12 atoms, 120 k-points): 18 s on 16 vCPUs (Intel Xeon)."]}}